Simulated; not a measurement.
{"formula": "SnGe7Te8", "space_group": "R3m", "property": "point defect", "of": {"defect": "Gd on Sn's site"}, "method": {"name": "HSE06 supercell at one k-point, with the atoms held where r²SCAN+rVV10 left them after a search in PBEsol, and corrected for its size, with the 4f electrons of Gd held in the core, as many as Gd³⁺ has", "program": "VASP 6.6.1, with our DFT code for the band gap and the permittivities, and pydefect 0.10.1 for the correction", "known_error": "This sort of defect wasn't checked systematically, but donors' levels deeper than 0.1 eV were 0.3 eV from measured ones on average, and anion vacancies' 0.5 eV; any level at which the 4f shell of Gd gains or loses an electron is missing, and so is any charge that needs one."}, "notes": ["Charges from +1 to −1 were calculated, in a supercell of 64 atoms whose images lie 12.1 Å apart. There, at one mean-value k-point, away from Γ, VASP relaxed eight defect structures with PBEsol, and then, with r²SCAN+rVV10, the best at each charge that the defect held. A relaxation stops, often at its first step in the second functional, once it is predicted to gain under 4 meV more in the first or 8 meV in the second, and that gain is counted. One that runs out of steps may have up to 50 meV left. The size correction (after Kumagai and Oba) uses a static permittivity of 34 to 93 by axis, from our DFT code's perturbation theory with r²SCAN. That functional gives this crystal a direct gap of only 0.38 eV, so the permittivity is a rough one, from a coarse k-mesh that avoids the points of high symmetry.", "The 4f electrons of Gd are held in the core, so any band edge, level or trapping that they would bring is left out.", "A DX centre isn't ruled out, since the search has missed that deep state of charge −1 in other such donors. Only the nearest neighbours are listed, so longer bonds may be left out.", "A shallow level's depth isn't the hybrid's own, since the model takes its mass and permittivity from the study in r²SCAN.", "The remaining notes are on the crystal's structure and ground state.", "The ground state's two gaps alone don't show whether spin–orbit coupling has inverted the bands."], "caution": "Some of these results are doubtful; see the notes after them.", "values": {"host_band_gap_eV": 0.56, "stable_charges": [1, 0], "further_charges_may_be_stable": true, "transition_levels": [{"charges": "+1/0", "above_valence_band_eV": 0.56, "below_conduction_band_eV": 0.0, "kind": "shallow donor"}]}, "structure": {"cell": {"a": 8.415, "c": 21.837}, "sites": [["Sn", "3a", 0, 0, 0], ["Ge", "3a", 0, 0, 0.4979], ["Ge", "9b", 0.1672, 0.8328, 0.3267], ["Ge", "9b", 0.1662, 0.8338, 0.8279], ["Te", "3a", 0, 0, 0.2611], ["Te", "3a", 0, 0, 0.7614], ["Te", "9b", 0.1619, 0.8381, 0.5923], ["Te", "9b", 0.1685, 0.8315, 0.0964]], "relaxed_in": "r²SCAN+rVV10", "starting_structure": "an ordered model of a disordered alloy, made by putting other elements into a structure from the Materials Project or the Crystallography Open Database and relaxing it with the learned potential PET-OMat"}, "ground_state": {"method": "r²SCAN+rVV10", "program": "our DFT code", "energy_above_hull_meV_per_atom": 30, "magnetic_order": "none"}, "notes_on_the_results": {"notes": ["VASP then ran HSE06 on two of the defect's structures and on the perfect cell, with the atoms held. Those are the states that were stable in r²SCAN or might become so, and the hybrid hasn't tested any other charge. The valence-band top is the perfect cell's highest level, moved by r²SCAN's step from its k-point to the true top, and the gap of 0.6 eV is HSE06's by our DFT code. These values leave out spin–orbit coupling, which narrows the ground state's gap by 0.02 eV.", "As the Fermi level rises through the gap, the defect's charge goes from +1 to 0. (+1/0) is shallow: no deeper state of its electron was found, and a hydrogen-like model with a calculated band mass of 0.25 free-electron masses binds it by under 0.01 eV. No negative state was found to be stable in the gap.", "Counting from the valence-band top, the study from r²SCAN+rVV10's energies, in the same gap, has (+1/0) shallow, under 0.01 eV from the conduction-band bottom by a hydrogen-like model.", "At a charge of +1, it has 6 Te at 3.05 to 3.12 Å, where Sn had 6 Te at 2.98 to 3.23 Å, and lies 0.3 Å off the site.", "In HSE06 some of the charge is in a band at a charge of 0, so that state is left out.", "These further numbers aren't settled. A state at a charge of 0 isn't counted, since some of the charge is in a band. If it is counted, then by HSE06's own states, at +1 and 0, (+1/0) lies 0.14 eV inside the conduction band. The energy of so spread an electron depends on the cell. At its one k-point, the perfect crystal's lowest empty level lies 0.26 eV above the conduction-band bottom, and the electron gains up to 0.07 eV by exchange with itself.", "The remaining notes are on the crystal's structure and ground state.", "In r²SCAN+rVV10, a gap as narrow as this crystal's is often half the real one, or less."]}, "run_times": {"this_property": ["Our DFT code, r²SCAN single point, 2 runs (16 atoms): 9 s (3×3×3 k-mesh) and 27 s (108 k-points) on 4 vCPUs (Intel Xeon 6975P-C).", "Our DFT code, r²SCAN single point with band energies, 4 runs (16 atoms): from 13 s (4×4×4 k-mesh, bands at 3 k-points) to 1.9 min (4×4×4 k-mesh, bands at 50 k-points) on 4 vCPUs, summing to 3.2 min.", "Our DFT code, HSE06 single point with band energies (16 atoms, 50 k-points, bands at 3 k-points): 4.4 min on 16 vCPUs (AMD EPYC).", "Our DFT code, r²SCAN DFPT permittivity and Born charges with their ground state (16 atoms, 25 k-points): 4.3 min on 16 vCPUs (AMD EPYC).", "Our DFT code, r²SCAN DFPT Γ-point phonons with their ground state (16 atoms, 25 k-points): 29 min on 16 vCPUs (AMD EPYC).", "pydefect, finite-size charge corrections, 8 runs: 2 to 3 s each on 4 vCPUs (AMD EPYC), summing to 19 s.", "Its runs, timed or not, include those on the perfect crystal, and the semilocal search for the defect's structures."]}}